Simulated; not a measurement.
{"series": "ZrO2 with 2 Sc on cation sites, 1 anion vacancy and n uncompensated anion vacancies, in a cell of 32 formula units, stress-free", "what_changes": "the number n", "about": "These values are gathered from the members' own records, and the series may have further members that aren't given here. A pair of members is compared in the methods that have both. The methods disagree on it if two put it in opposite orders, each by more than any stated margin, and it's otherwise too close to tell if one is within that margin. Signs are counted likewise. A percentage is null where the mean size is within the margin. Agreement between methods doesn't show that they're right.", "quantities": [{"quantity": "the monoclinic (P2₁/c) phase's energy over the polar phase's, in meV per formula unit"}, {"quantity": "the tetragonal (P4₂/nmc) phase's energy over the polar phase's, in meV per formula unit"}, {"quantity": "the polar phase's gap, in eV", "methods_and_checks": ["DFT, from structures that the learned potential PET-MAD proposed. Each semilocal functional has its own relaxations, and any other method is a single point on those of r²SCAN+rVV10. The gap counts a defect's level. The nearest checks against measurements follow. The HSE06 gap, against a film of Hf0.5Zr0.5O2: 6% too high on 1 value (mark 10%). This met our marks."], "agreement": {"margin": 0.03, "all methods": {"on_each_pair's_order": {"agree": 3, "disagree": 0}}, "r²SCAN against r²SCAN+rVV10": {"on_each_pair's_order": {"agree": 3, "disagree": 0}, "mean_difference": 0.0533, "mean_absolute_difference_as_percent_of_the_mean_size": 2.4}, "PBEsol against r²SCAN+rVV10": {"on_each_pair's_order": {"agree": 3, "disagree": 0}, "mean_difference": -0.297, "mean_absolute_difference_as_percent_of_the_mean_size": 13.3}, "LDA against r²SCAN+rVV10": {"on_each_pair's_order": {"agree": 3, "disagree": 0}, "mean_difference": -0.357, "mean_absolute_difference_as_percent_of_the_mean_size": 15.9}, "HSE06 against r²SCAN+rVV10": {"on_each_pair's_order": {"agree": 3, "disagree": 0}, "mean_difference": 0.787, "mean_absolute_difference_as_percent_of_the_mean_size": 35.2}}}, {"quantity": "the barrier to uniform reversal by the tetragonal structure, in meV per formula unit"}, {"quantity": "the barrier to uniform reversal across the cation planes, in meV per formula unit"}, {"quantity": "the barrier on the lowest free path found, in meV per formula unit"}, {"quantity": "the polarisation that reverses by the tetragonal structure, in μC/cm²", "methods_and_checks": ["DFT, from structures that the learned potential PET-MAD proposed. Each semilocal functional has its own relaxations, and any other method is a single point on those of r²SCAN+rVV10. The nearest checks against measurements follow, for r²SCAN+rVV10. The polarisation by the tetragonal route, against spontaneous ones inferred from Y-doped HfO2 films: 12% off on 3 values (mark 20%). This met our marks. That polarisation, against √3 times the remanent one of (111) HfO2 films with Ce, Y or Zr: 2.1 times as large on 5 values (mark 20%); the changes are 46% off; 2 of 2 go the right way. This missed our marks. A remanent value counts only the part of a film that is polar and switches."], "agreement": {"margin": 0.3, "all methods": {"on_each_pair's_order": {"agree": 1, "disagree": 0, "too_close_to_tell": 2}}, "r²SCAN against r²SCAN+rVV10": {"on_each_pair's_order": {"agree": 2, "disagree": 0, "too_close_to_tell": 1}, "mean_difference": -1.87, "mean_absolute_difference_as_percent_of_the_mean_size": 3.8}, "PBEsol against r²SCAN+rVV10": {"on_each_pair's_order": {"agree": 1, "disagree": 0, "too_close_to_tell": 2}, "mean_difference": 0.967, "mean_absolute_difference_as_percent_of_the_mean_size": 2.0}, "LDA against r²SCAN+rVV10": {"on_each_pair's_order": {"agree": 1, "disagree": 0, "too_close_to_tell": 2}, "mean_difference": 2.73, "mean_absolute_difference_as_percent_of_the_mean_size": 5.5}}}, {"quantity": "the polarisation that reverses across the cation planes, in μC/cm²", "methods_and_checks": ["DFT, from structures that the learned potential PET-MAD proposed. Each semilocal functional has its own relaxations, and any other method is a single point on those of r²SCAN+rVV10. The nearest checks against measurements follow, for r²SCAN+rVV10. The polarisation by the tetragonal route, against spontaneous ones inferred from Y-doped HfO2 films: 12% off on 3 values (mark 20%). This met our marks. That polarisation, against √3 times the remanent one of (111) HfO2 films with Ce, Y or Zr: 2.1 times as large on 5 values (mark 20%); the changes are 46% off; 2 of 2 go the right way. This missed our marks. A remanent value counts only the part of a film that is polar and switches."], "agreement": {"margin": 0.3, "all methods": {"on_each_pair's_order": {"agree": 0, "disagree": 0, "too_close_to_tell": 3}}, "r²SCAN against r²SCAN+rVV10": {"on_each_pair's_order": {"agree": 0, "disagree": 0, "too_close_to_tell": 3}, "mean_difference": 1.3, "mean_absolute_difference_as_percent_of_the_mean_size": 2.0}, "PBEsol against r²SCAN+rVV10": {"on_each_pair's_order": {"agree": 0, "disagree": 0, "too_close_to_tell": 3}, "mean_difference": -0.267, "mean_absolute_difference_as_percent_of_the_mean_size": 0.4}, "LDA against r²SCAN+rVV10": {"on_each_pair's_order": {"agree": 0, "disagree": 0, "too_close_to_tell": 3}, "mean_difference": -0.233, "mean_absolute_difference_as_percent_of_the_mean_size": 0.4}}}]}